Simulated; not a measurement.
{"formula": "MgCo6Ga6", "space_group": "Immm", "property": "orbital make-up of the electronic states", "method": {"name": "r²SCAN, with Löwdin's projections of the states", "program": "our DFT code", "known_error": "In our tests on 61 crystals, our DFT code and VASP agreed within 0.05 eV on a centre and 1 point on a share nine times in ten, but another choice of orbitals often changes a share by 10 to 60% of itself, and typically moves a centre by 0.1 eV, or by 0.3 for an early metal's d and 0.7 for a metal's p."}, "notes": ["Our DFT code projects the states on free atoms' orbitals, made orthogonal by Löwdin's method, and our own script averages over energy, so counts and shares are approximate.", "A shell's centre is the mean energy of the middle 80% of its filled states, over all its element's atoms, and its marks are the means around their 10% and 90% points. Its count includes its share of the bonds, so a formally empty shell has one too.", "Energies are from the Fermi level, and states are counted down to −12 eV, or −17 for Ga 4s and Ga 4p. A shell may have gaps between its marks, so its centre is a mean and needn't be a level. Weight in a distant band can pull a mark far out, and the centre too.", "Densities of states are of both spins, and are converged to about 5%, except beside narrow peaks and in dips. Those at the Fermi level are averaged over about 0.1 eV, so beside a steep edge they take in its tail.", "The rest of the states lies in shells that aren't named, such as most elements' outer s, or in no orbital, as between the atoms. Most metals' empty p shells aren't projected on, so their neighbours' counts and shares take in part of that weight.", "The remaining notes are on the crystal's structure and ground state.", "r²SCAN puts the magnetic metals Cr, Fe and Co too low in energy beside many of their compounds, so one that has been made can seem unstable, most of all where that element is among its competing phases.", "r²SCAN can give a metal moments that are too large, or that the real one lacks, and can choose the wrong order."], "structure": {"cell": {"a": 4.925, "b": 8.3, "c": 8.504}, "sites": [["Mg", "2a", 0, 0, 0], ["Co", "4h", 0, 0.2587, 0.5], ["Co", "8k", 0.25, 0.25, 0.25], ["Ga", "4g", 0, 0.3406, 0], ["Ga", "4i", 0, 0, 0.3425], ["Ga", "4j", 0.5, 0, 0.1802]], "relaxed_in": "r²SCAN", "starting_structure": "a calculated one from the Alexandria database"}, "values": {"filled_shells": {"Co 3d": {"electrons_per_atom": 7.8, "centre_eV": -2.72, "lower_mark_eV": -4.6, "upper_mark_eV": -1.0}, "Ga 4s": {"electrons_per_atom": 1.2, "centre_eV": -6.87, "lower_mark_eV": -10.3, "upper_mark_eV": -2.5}, "Ga 4p": {"electrons_per_atom": 2.5, "centre_eV": -4.02, "lower_mark_eV": -8.6, "upper_mark_eV": -0.8}}, "states_at_the_fermi_level_per_eV_per_atom": 0.43, "mean_states_per_eV_per_atom_in_ranges_from_the_fermi_level": {"−1.5 to 0 eV": 0.59, "−0.3 to 0 eV": 0.43, "0 to 0.3 eV": 0.45, "0 to 1.5 eV": 0.63}, "shares_at_the_fermi_level_percent": {"Co 3d": 66, "Ga 4p": 25, "Ga 4s": 4, "the rest": 4}, "states_at_the_fermi_level_per_eV_per_atom_of_its_element": {"Co 3d": 0.63, "Ga 4s": 0.038, "Ga 4p": 0.24}}, "ground_state": {"method": "r²SCAN", "program": "our DFT code", "energy_above_hull_meV_per_atom": 29, "magnetic_order": "ferromagnetic"}, "notes_on_the_results": {"notes": ["Within 1.5 eV of the Fermi level the density of states, per eV and atom and averaged over about 0.1 eV, is highest (1.12) at +0.55 eV. It stays above half of that from +0.28 to +1.03 eV. Within 1.5 eV of the Fermi level it is lowest (0.26) at the upper end of that range."]}, "run_times": {"this_property": ["Our DFT code, r²SCAN single point with density of states (13 atoms, 8×8×8 k-mesh, 16×16×16 k-mesh for the density of states, spin-polarised): 4.5 min on 16 vCPUs (Intel Xeon)."]}}